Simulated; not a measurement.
{"formula": "SiTeS", "space_group": "P2_1/c", "property": "Seebeck coefficient against doping and temperature", "of": {"carriers": "electrons"}, "method": {"name": "Boltzmann equation at a constant relaxation time, on r²SCAN's bands with spin–orbit coupling and without rVV10", "program": "The DFT code and BoltzTraP2 26.3.1"}, "notes": ["BoltzTraP2 interpolated the bands from 382 k-points that symmetry leaves distinct, and misses further points near the edges by about 2 meV.", "Each mass is that of one parabolic band with as many electrons and the same conductivity or Seebeck coefficient.", "The values without an axis are for grains of all orientations side by side. In so low a symmetry the axes are the conductivity's principal ones, which are found anew at each doping and temperature.", "While one sign of carrier conducts, the coefficient depends on how the relaxation time changes with energy, and not on its length. The second set of values has scattering in proportion to the density of states, which in doped crystals missed measurements by more, nearly always falling short, and sometimes had the wrong sign.", "The highest power factor is sought among the dopings of 10¹⁷ to 10²¹ per cm³ that give the coefficient the carriers' own sign, and leave the Fermi level within 0.5 eV of the gap.", "Doping only moves the Fermi level in the static crystal's bands, which is crude at 10²¹ per cm³. Phonon drag and polarons are left out, and whether the crystal can be so doped or so heated isn't calculated.", "The remaining notes are on the crystal's structure and ground state.", "The gap in r²SCAN+rVV10 is typically 20 to 30% too narrow, by our tests."], "caution": "Some of these results are doubtful; see the notes after them.", "structure": {"cell": {"a": 7.453, "b": 7.688, "c": 6.668, "beta": 113.81}, "sites": [["Si", "4e", 0.1302, 0.1245, 0.1346], ["Te", "4e", 0.2853, 0.1142, 0.5475], ["S", "4e", 0.1845, 0.6217, 0.5176]], "relaxed_in": "r²SCAN+rVV10", "starting_structure": "a calculated one, made by putting other elements into a structure from the Materials Project or the Crystallography Open Database and relaxing it with the learned potential PET-OMat"}, "values": {"net_doping_per_cm3": [1e+18, 1e+19, 1e+20, 1e+21], "seebeck_coefficient_microvolt_per_K": {"300 K": [-594, -396, -202, -46], "600 K": [-665, -467, -270, -93], "900 K": [-710, -512, -314, -131]}, "seebeck_coefficient_with_scattering_by_density_of_states_microvolt_per_K": {"300 K": [-552, -356, -172, -23], "600 K": [-630, -432, -236, -54], "900 K": [-668, -470, -272, -83]}, "seebeck_coefficient_by_axis_microvolt_per_K": {"best conducting": {"300 K": [-596, -398, -204, -41], "600 K": [-663, -464, -267, -85], "900 K": [-703, -505, -307, -121]}, "second": {"300 K": [-599, -401, -205, -50], "600 K": [-670, -472, -274, -96], "900 K": [-713, -515, -317, -131]}, "third": {"300 K": [-563, -366, -173, -63], "600 K": [-659, -462, -270, -140], "900 K": [-744, -546, -353, -193]}}, "conductivity_over_relaxation_time_1e18_per_ohm_m_s": {"300 K": [0.037, 0.37, 3.8, 34], "600 K": [0.036, 0.36, 3.6, 31], "900 K": [0.033, 0.33, 3.3, 29]}, "conductivity_over_relaxation_time_by_axis_1e18_per_ohm_m_s": {"best conducting": {"300 K": [0.06, 0.6, 6.1, 54], "600 K": [0.058, 0.58, 5.8, 49], "900 K": [0.052, 0.52, 5.1, 44]}, "second": {"300 K": [0.042, 0.43, 4.4, 42], "600 K": [0.043, 0.43, 4.3, 39], "900 K": [0.04, 0.4, 3.9, 36]}, "third": {"300 K": [0.0088, 0.087, 0.81, 5.4], "600 K": [0.0071, 0.071, 0.68, 6.2], "900 K": [0.0069, 0.069, 0.69, 7.1]}}, "fermi_level_above_the_conduction_band_bottom_eV": {"300 K": [-0.11, -0.05, 0.02, 0.18], "600 K": [-0.28, -0.16, -0.03, 0.16], "900 K": [-0.46, -0.28, -0.1, 0.14]}, "conductivity_mass_in_electron_masses": {"300 K": [0.76, 0.76, 0.75, 0.84], "600 K": [0.78, 0.78, 0.79, 0.9], "900 K": [0.86, 0.86, 0.87, 0.98]}, "seebeck_mass_in_electron_masses": {"300 K": [2.2, 2.2, 2.1, 1.5], "600 K": [1.9, 1.9, 1.9, 1.7], "900 K": [1.8, 1.8, 1.8, 1.7]}, "highest_power_factor_over_relaxation_time_1e10_W_per_m_K2_s": {"300 K": 16, "600 K": 34, "900 K": 52}, "doping_at_that_power_factor_per_cm3": {"300 K": 2e+20, "600 K": 4e+20, "900 K": 6e+20}, "seebeck_coefficient_at_that_power_factor_microvolt_per_K": {"300 K": -156, "600 K": -166, "900 K": -164}, "gap_of_these_bands_eV": 2.14}, "ground_state": {"method": "r²SCAN+rVV10", "program": "dft", "energy_above_hull_meV_per_atom": 28, "magnetic_order": "none"}, "notes_on_the_results": {"notes": ["The bands have a gap of 2.14 eV, against a gap of 2.17 eV without spin–orbit coupling.", "Within 0.3 eV of their bottom, the conduction bands have minima at a point near k = (0.28, 0, −0.53) (2 valleys), at a point near k = (0.27, 0, −0.5) (2 valleys, 0.02 eV higher) and at a point near k = (0.45, 0, −0.52) (2 valleys, 0.24 eV higher). Here k is in the reciprocal axes of the conventional cell. Valleys with a barrier of under 15 meV between them count as one.", "The remaining notes are on the crystal's structure and ground state.", "The crystal's relaxation moved far from the starting structure."], "on_the_method": {"known_error": "In our only tests with gaps over 1 eV in r²SCAN, on three oxides and TiCoSb, whose gaps reach 2.2 eV, it fell short of all 14 measured coefficients, typically by a third."}}, "run_times": {"this_property": ["r²SCAN single point, 2 runs (12 atoms): 10 s (36 k-points) and 18 s (120 k-points) on 4 vCPUs (Intel Xeon).", "r²SCAN single point with band energies, 5 runs (12 atoms, 36 k-points): from 7 s (bands at 15 k-points) to 19 s (bands at 76 k-points) on 4 vCPUs, summing to 61 s.", "r²SCAN single point with band energies (12 atoms, 36 k-points, bands at 15 k-points): 3 s on one H100 GPU.", "r²SCAN+SOC single point with band energies, 3 runs (12 atoms, 36 k-points): from 17 s (bands at 40 k-points) to 76 s (bands at 201 k-points) on 16 vCPUs (AMD EPYC), summing to 2.6 min.", "BoltzTraP2, band interpolation and Boltzmann transport (12 atoms, 12 bands, 382 irreducible k-points): 7 s on 4 vCPUs (AMD EPYC).", "BoltzTraP2, band interpolation and search for valleys (12 atoms, 12 bands, 382 irreducible k-points): 4 s on 4 vCPUs (AMD EPYC).", "Together these used 49 vCPU-minutes and 3 s of an H100."]}}